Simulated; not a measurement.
{"formula": "CaGa2Se2S2", "space_group": "Cccm", "property": "relaxed structure and formation energy", "method": {"name": "r²SCAN", "program": "dft", "known_error": "On compounds other than oxides and halides in our tests, it missed measured formation enthalpies by 0.06 eV per atom and volumes by 1.6% on average. Its competing phases and elements may have used any of our builds. Put on one zero, their energies agreed within 0.13 meV per atom in nine of ten, but about one magnetic run in fifty ended in another state."}, "notes": ["A learned potential took the relaxation's first steps, and DFT finished it. No distortion of lower symmetry was looked for, except any that an order of spins or orbitals brings, so the crystal may be unstable against one.", "The hull is built from a list of measured and predicted phases of these elements, in the same method. Most of those were relaxed by a learned potential and then loosely by DFT, which in a few left the potential's cell as it was.", "The formation energy is relative to fcc Ca, α-Ga, trigonal Se and orthorhombic S₈.", "Our list of phases has no other structure of this formula, so none was compared.", "The gap in r²SCAN is typically 20 to 30% too narrow, by our tests."], "structure": {"cell": {"a": 6.151, "b": 10.513, "c": 10.366}, "sites": [["Ca", "4a", 0, 0, 0.25], ["Ga", "8l", 0.0088, 0.2627, 0], ["Se", "8l", 0.2326, 0.9226, 0], ["S", "8k", 0.25, 0.25, 0.168]], "relaxed_in": "r²SCAN", "before_relaxation": {"source": "a calculated one, made by putting other elements into a structure from the Materials Project or the Crystallography Open Database and relaxing it with the learned potential PET-OMat", "space_group": "Cccm", "cell": {"a": 6.209, "b": 10.574, "c": 10.477}, "sites": [["Ca", "4a", 0, 0, 0.25], ["Ga", "8l", 0.0093, 0.2633, 0], ["Se", "8l", 0.2312, 0.924, 0], ["S", "8k", 0.25, 0.25, 0.1683]]}}, "values": {"formation_energy_eV_per_atom": -1.22, "energy_above_hull_meV_per_atom": 27, "cohesive_energy_eV_per_atom": 3.9, "band_gap_eV": 2.51, "gap_is_direct": false, "least_direct_gap_eV": 2.77, "density_g_per_cm3": 3.98, "volume_Å3_per_atom": 23.94, "magnetic_order": "none", "dimensions_of_bonding": 3, "is_polar": false, "nearest_neighbours_Å": {"Ga–S": 2.29, "Ga–Se": 2.39, "Ca–Se": 3.07}, "neighbours": {"Ca": "4 Se at 3.07 Å and 4 S at 3.16 Å", "Ga": "2 S at 2.29 Å and 2 Se at 2.39 and 2.45 Å [GaS₂Se₂ tetrahedron, angles 97 to 120°]", "Se": "2 Ga at 2.39 and 2.45 Å (83° apart) and 2 Ca at 3.07 Å", "S": "2 Ga at 2.29 Å (81° apart) and 2 Ca at 3.16 Å"}, "shortest_distances_of_other_pairs_Å": {"Ga–Ga": 2.98, "Ca–Ga": 3.79}, "lowest_mixture_of_other_formulas": [{"formula": "CaGa2S4", "space_group": "Fddd", "share_of_atoms": 0.5, "formation_energy_eV_per_atom": -1.319, "structure_is_from": "the Materials Project"}, {"formula": "CaGa2Se4", "space_group": "Fddd", "share_of_atoms": 0.5, "formation_energy_eV_per_atom": -1.175, "structure_is_from": "the Materials Project"}], "energy_above_that_mixture_meV_per_atom": 27}, "notes_on_the_results": {"notes": ["Through its 4 Se and 4 S, Ca shares edges with 2 Ca and 4 Ga, and corners with 4 Ca and 8 Ga. Through its 2 Se and 2 S, Ga shares edges with 2 Ca and 2 Ga, and corners with 4 Ca.", "No moments survive from a start with parallel spins.", "The band gap is indirect, from the zone-boundary point k = (0, 0, 0.5) to the zone-boundary point k = (0, 1, 0). The least direct gap lies at the zone-boundary point k = (0, 1, 0). Here k is in the reciprocal axes of the conventional cell."]}, "run_times": {"relaxation_and_ground_state": ["The learned potential PET-MAD, first guess at the structure, which DFT may not use (14 atoms): 11 s on 4 vCPUs (AMD EPYC).", "r²SCAN single point, 2 runs (14 atoms): 16 s (32 k-points, spin-polarised) and 18 s (108 k-points) on 4 vCPUs (AMD EPYC).", "r²SCAN relaxation (14 atoms, 32 k-points, 5 steps): 20 s on 4 vCPUs (AMD EPYC).", "r²SCAN single point with band energies (14 atoms, 32 k-points, bands at 57 k-points): 11 s on 16 vCPUs (AMD EPYC).", "r²SCAN single point with band energies (14 atoms, 32 k-points, bands at 15 k-points): 16 s on 4 vCPUs (AMD EPYC).", "Together these used 8.3 vCPU-minutes."]}}